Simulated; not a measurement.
{"material": "A free film of anatase (I4₁/amd) TiO2 with (101) faces, 4 layers of cations thick, in a 2×1 cell, at its crystal's own lattice, with 2 × (HCl taken up) on each face of the cell", "series": ["A free film of anatase (I4₁/amd) TiO2 with (101) faces, 4 layers of cations thick, in a 2×1 cell, at its crystal's own lattice, with both faces ended alike. What changes is the ending."], "method": "Plane-wave PAW DFT in VASP 6.6.1, with static nuclei and a 600 eV cutoff, on a neutral periodic film of Ti16O32Cl4H4 with 14 Å of vacuum and a dipole correction. It was cut from the crystal's r²SCAN+rVV10 structure (indexed on a cell of 3.775, 3.775 and 9.530 Å at 90.0°, 90.0° and 90.0°), with a face of 7.549 × 5.462 Å at 69.8°. Energies are on a 1×3 k-mesh that is shifted off Γ. Levels are on a 2×2 one with Γ, which can miss a band's edge, and so are HSE06's energies, as differences from r²SCAN+rVV10's. One-shot HSE06 is HSE06's energy and levels on r²SCAN+rVV10's orbitals, without self-consistency. There is no vibrational energy, substrate or electrode. The learned potential PET-MAD, with an electrostatic term of ours, relaxed 843 arrangements of a face on 2 cuts of the crystal, with the inside held, and then 36 whole films. With its steps, r²SCAN+rVV10 relaxed 1 structure. No larger cell was searched, and no other phase unless the film fell into it. Its cations were cut only as they can be in the face's smallest cell. Every atom was free, with no symmetry. The other functionals' values are single points on that structure and on its crystal's. By our own marks, a film keeps its phase if at most a twentieth of its middle layers' bonds break, as few are new, and as vectors they lie within 0.35 Å of the crystal's on average. A bond that moves by over 1.2 Å counts as broken.", "known_errors": ["We have no measured energy for this sort of ending.", "The crystals' ionisation energies in HSE06, one-shot or self-consistent, against 9 from photoemission on oxides and GaN: 7% off on average (our mark is 10%), and 3 are too large in size; the changes between them are 71% off (mark 50%), and 24 of 27 go the right way. This missed our marks.", "A search with twice the effort, from another seed, found a lower form, by over 0.02 J/m², in 3 of 34 films with an ending or moved ions that keep their phase. The largest gain was 0.09 J/m², or 8% of their mean surface energy.", "The records give the forms so found, but a film with no such start may have missed as much.", "With hydrogen on the faces, the levels depend on which of several nearly tied arrangements is lowest. In 33 of our first 94 watered films with several forms, those within 0.1 eV of each other differed by over 0.5 eV in the vacuum's step, and by up to 1.9 eV, or 30% of an ionisation energy.", "In PBEsol, Quantum ESPRESSO's energies for each area differ from VASP's by 1.1% on average, in 82 of our bare films.", "On average over the 83 of our bare TiO2 films that had both, one-shot HSE06 differs from self-consistent HSE06 by 1.2% in the energy for each area, -0.04 eV (-0.4%) in the ionisation energy and +0.40 eV (+10.1%) in the gap.", "All these functionals put the anatase, brookite and α-PbO₂-type crystals under rutile, but calorimetry has the first two 27 and 7 meV per cation over it (Ranade et al., 2002), so comparisons of TiO2's phases are biased against rutile."], "thickness_at_the_crystal's_density_nm": 1.4, "r²SCAN+rVV10_phase": "Of the 60 bonds that its middle has as cut, it has broken 0, and it has made 0 new. As vectors they lie 0.06 Å from the crystal's. The coordination there is 5.9. So it keeps its phase.", "energies": {"about": "The film's energy over that of its crystal and the gases, for the area of its two faces, so it's their mean. The cell takes up 4 HCl, as free molecules at 0 K.", "surface_energy_J_per_m2": {"r²SCAN+rVV10": -0.247, "r²SCAN": -0.277, "PBEsol": -0.271, "LDA": -0.359, "one-shot HSE06": -0.246}, "the_compound's_usual_phase": "rutile (P4₂/mnm)", "the_film's_energy_over_that_phase's_crystal_and_the_gases_meV_per_cation": {"r²SCAN+rVV10": -78.9, "r²SCAN": -126.3, "PBEsol": -145.1, "LDA": -144.1, "one-shot HSE06": -164.9}, "its_own_crystal's_part_of_that_meV_per_cation": {"r²SCAN+rVV10": -4.3, "r²SCAN": -42.5, "PBEsol": -63.4, "LDA": -35.8, "one-shot HSE06": -90.5}, "coverage": "5.17 × (HCl taken up) per nm²", "energy_of_the_change_from_the_bare_film_eV": {"for": "each (HCl taken up)", "r²SCAN+rVV10": -1.317, "r²SCAN": -1.14, "PBEsol": -1.032, "LDA": -1.377, "one-shot HSE06": -0.993, "methods_agree_on_the_sign": "yes"}}, "r²SCAN+rVV10_stress": {"about": "The film's stress beyond its crystal's, as the mean of its two faces. It's positive where a face would shrink, and x is along the cell's first axis.", "surface_stress_N_per_m": {"xx": 0.44, "yy": 0.86, "xy": -0.01}}, "levels_eV": {"the_top's_vacuum_over_the_bottom's": {"r²SCAN+rVV10": 0.0, "r²SCAN": 0.0, "PBEsol": 0.0, "LDA": 0.0}, "about_the_edges": "Against the vacuum beside each face. The film's own edges are its last filled and first empty levels, wherever in the film they lie. The crystal's edges are those of the bulk, placed by the mean potential at the middle layers' cations, so they leave out surface states and confinement.", "the_film's_own_edges": {"r²SCAN+rVV10": {"top": {"ionisation_energy": 8.14, "electron_affinity": 5.66}, "bottom": {"ionisation_energy": 8.14, "electron_affinity": 5.66}, "gap": 2.48}, "one-shot HSE06": {"top": {"ionisation_energy": 8.74, "electron_affinity": 4.87}, "bottom": {"ionisation_energy": 8.74, "electron_affinity": 4.87}, "gap": 3.87}}, "the_crystal's_edges": {"r²SCAN+rVV10": {"top": {"ionisation_energy": 8.45, "electron_affinity": 5.91}, "bottom": {"ionisation_energy": 8.45, "electron_affinity": 5.91}, "gap": 2.54}, "one-shot HSE06": {"top": {"ionisation_energy": 9.15, "electron_affinity": 5.1}, "bottom": {"ionisation_energy": 9.15, "electron_affinity": 5.1}, "gap": 4.06}}, "change_in_the_crystal's_ionisation_energy_from_the_bare_film_as_the_faces'_mean": {"r²SCAN+rVV10": 0.71, "one-shot HSE06": 0.71, "methods_agree_on_the_sign": "yes"}}, "r²SCAN+rVV10_structure": {"about": "Coordinations are Hoppe's effective ones, with their weighted bond lengths. An anion's charge is Bader's, with its hydrogens'. A face's anions are those down to 1.2 Å under its outer layer of cations.", "space_group_within_0.05_A": "C2/m", "its_cut_leaves_two_like_faces": true, "the_crystal": {"coordination": 6.0, "bond_A": 1.945, "bader_charge_e": 2.36, "anions": ["8 O on 3 cations at 1.95 Å, -1.18 e"]}, "layers_of_cations_from_the_top": {"coordination": [5.9, 5.9, 5.9, 5.9], "bond_A": [1.985, 1.946, 1.946, 1.985], "bader_charge_e": [2.34, 2.36, 2.36, 2.34]}, "spacings_between_them_A": [3.525, 3.529, 3.525], "their_changes_from_the_crystal's_percent": [0.4, 0.5, 0.4], "each_face's_anions_and_any_foreign_ones_inside": {"top": ["2 Cl on 1 cation at 2.27 Å, -0.57 e", "6 O on 3 cations at 1.95 Å, -1.17 e", "2 OH on 2 cations at 1.99 Å, -0.59 e"], "bottom": ["2 Cl on 1 cation at 2.27 Å, -0.57 e", "6 O on 3 cations at 1.95 Å, -1.17 e", "2 OH on 2 cations at 1.99 Å, -0.60 e"]}, "cell_A": [[7.549, 0.0, 0.0], [1.887, 5.125, 0.0], [0.0, 0.0, 29.9]], "fractional_positions": {"Cl": "0.1485 0.4026 0.7664; 0.6485 0.4026 0.7664; 0.7384 0.0468 0.2336; 0.2384 0.0468 0.2336", "H": "0.0055 0.9753 0.7453; 0.5055 0.9753 0.7453; 0.8817 0.4740 0.2547; 0.3817 0.4740 0.2547", "O": "0.0225 0.9071 0.7152; 0.5225 0.9071 0.7152; 0.8807 0.4745 0.6866; 0.3807 0.4745 0.6866; 0.2004 0.1956 0.6648; 0.7004 0.1956 0.6648; 0.0601 0.7574 0.6387; 0.5601 0.7574 0.6387; 0.9564 0.1723 0.5972; 0.4564 0.1723 0.5972; 0.8158 0.7352 0.5694; 0.3158 0.7352 0.5694; 0.6366 0.4523 0.5488; 0.1366 0.4523 0.5488; 0.9960 0.0148 0.5201; 0.4960 0.0148 0.5201; 0.8911 0.4345 0.4799; 0.3911 0.4345 0.4799; 0.2506 0.9971 0.4512; 0.7506 0.9971 0.4512; 0.0714 0.7141 0.4306; 0.5714 0.7141 0.4306; 0.9308 0.2770 0.4028; 0.4308 0.2770 0.4027; 0.8271 0.6920 0.3613; 0.3271 0.6920 0.3613; 0.6867 0.2538 0.3352; 0.1867 0.2538 0.3352; 0.5065 0.9749 0.3134; 0.0065 0.9749 0.3134; 0.8647 0.5423 0.2848; 0.3647 0.5423 0.2848", "Ti": "0.1144 0.5396 0.6942; 0.6144 0.5396 0.6942; 0.9688 0.1224 0.6596; 0.4688 0.1225 0.6596; 0.0480 0.8065 0.5754; 0.5480 0.8065 0.5754; 0.9045 0.3807 0.5426; 0.4045 0.3807 0.5426; 0.9826 0.0686 0.4574; 0.4826 0.0686 0.4574; 0.8393 0.6428 0.4246; 0.3393 0.6428 0.4246; 0.9183 0.3269 0.3404; 0.4183 0.3269 0.3404; 0.7728 0.9098 0.3058; 0.2728 0.9098 0.3058"}}, "run_times": ["a crystal's r²SCAN+rVV10 relaxation in VASP, with steps from PET-MAD, 2 runs (6 atoms): 218 to 370 s each on 8 vCPUs (AMD EPYC, Intel Xeon).", "a search of the faces with the learned potential PET-MAD, 7 runs (24 to 56 atoms): 86 to 912 s each on 16 vCPUs (AMD EPYC, Intel Xeon).", "a film's r²SCAN+rVV10 relaxation in VASP, with steps from PET-MAD, 2 runs (24 to 56 atoms): 481 to 1,517 s each on 16 vCPUs (Intel Xeon).", "relaxations with the learned potential PET-MAD, 3 runs (24 to 56 atoms): 19 to 46 s each on 8 vCPUs (AMD EPYC, Intel Xeon).", "a film's single points in VASP, in r²SCAN+rVV10, r²SCAN, PBEsol and the LDA, with Bader's charges by critic2, 2 runs (24 to 56 atoms): 494 to 1,161 s each on 16 vCPUs (AMD EPYC, Intel Xeon).", "a film's one-shot HSE06 single point in VASP, after one in r²SCAN+rVV10, 2 runs (24 to 56 atoms): 247 to 1,442 s each on 16 vCPUs (AMD EPYC).", "a crystal's single points in VASP, in r²SCAN+rVV10, r²SCAN, PBEsol and the LDA, with Bader's charges by critic2, 4 runs (6 to 12 atoms): 102 to 302 s each on 8 vCPUs (AMD EPYC, Intel Xeon).", "a crystal's one-shot HSE06 single point in VASP, after one in r²SCAN+rVV10, 4 runs (6 to 12 atoms): 72 to 351 s each on 8 vCPUs (AMD EPYC, Intel Xeon).", "a film's HSE06 single point in VASP, after one in r²SCAN+rVV10 (24 atoms): 4,934 s on 16 vCPUs (AMD EPYC).", "a crystal's HSE06 single point in VASP, after one in r²SCAN+rVV10 (6 atoms): 1,306 s on 16 vCPUs (AMD EPYC).", "a molecule's r²SCAN+rVV10 relaxation in VASP, and its single points in the other functionals (2 atoms): 239 s on 16 vCPUs (AMD EPYC)."]}